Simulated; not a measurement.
{"series": "A molecule breaks one of a surface atom's bonds (the etchant: HF; the proton's relay: none; the surface: β-Si₃N₄(0001) with 6.0 NH₂ and 6.0 NH per nm²; the site: 1; the atom's bonds to the solid: 3; the kind of bond: an end group's)", "what_changes": "the atom's end groups", "about": "These values are gathered from the members' own records, and the series may have further members that aren't given here. A pair of members is compared in the methods that have both. The methods disagree on it if two put it in opposite orders, each by more than any stated margin, and it's otherwise too close to tell if one is within that margin. Signs are counted likewise. A percentage is null where the mean size is within the margin. Agreement between methods doesn't show that they're right.", "quantities": [{"quantity": "the barrier from the lowest earlier minimum on the surface to the saddle, in eV", "methods_and_checks": ["Plane-wave PAW DFT on slabs in VASP 6.6.1, with no zero-point terms. A learned potential proposed the structures, r²SCAN+rVV10 converged them, and any other method is a single point on those. Where 17 saddles from the same search were set against experiments, mostly for small molecules on silicon and metals, r²SCAN+rVV10's energy from the gas was off by 0.38 eV on average (70% of their mean size), and too low in 16. Against seven measured activation energies of eliminations from silanes, halodisilanes and germanes in the gas, r²SCAN+rVV10 with zero-point terms was off by 0.18 eV on average (8%), and missed our mark on the changes between like reactions (0.28 eV off, or about 100% of their mean size). On those molecules ωB97M-V (7%) and CCSD(T) (5%) met our marks. The highest step of one atom's removal didn't predict the measured activation energies of eight whole etches of Si and SiO₂, and missed our mark. Three of those, all by halogens or their atoms, had a stage for which no path to a stable product was found, and the other five were off by 0.8 eV on average (about 80%). These checks, and any counts of repeated searches, are from calculations in our DFT code, another code. The quickest 26 of 28 steps that were searched afresh in both codes had the same sort of outcome, though in one a search found only a part of the path. Their r²SCAN+rVV10 barriers and other energies differed by a mean 0.018 eV (under 2%), and by at most 0.05 eV but for two reaction energies (0.13 and 0.28 eV), whose searches probably found different products. The other 2 weren't compared. RPBE has no dispersion term, so can put a state that dispersion binds, as it does a large adsorbed molecule, far too high. The methods' agreement is therefore also counted without it. A value “on a cluster” is a hybrid's on the slab, corrected to the named method on a cluster that is cut from it, and so isn't independent of that hybrid's."], "members": [{"member": "(CF₃), bond to CF₃", "note": "Its own record lists a doubt.", "r²SCAN+rVV10": 2.7, "CCSD(T) on a cluster": 2.92, "HSE06-D3(BJ)": 2.75, "rev-vdW-DF2": 2.48, "RPBE": 2.24, "ωB97M-V on a cluster": 2.74}, {"member": "(CH₃), bond to CH₃", "note": "Its own record lists a doubt.", "r²SCAN+rVV10": 2.09, "CCSD(T) on a cluster": 2.49, "HSE06-D3(BJ)": 2.23, "rev-vdW-DF2": 2.0, "RPBE": 2.19, "ωB97M-V on a cluster": 2.31}, {"member": "(OCH₃), bond to OCH₃", "note": "Its own record lists a doubt.", "r²SCAN+rVV10": 2.02, "CCSD(T) on a cluster": 2.26, "HSE06-D3(BJ)": 2.13, "rev-vdW-DF2": 1.93, "RPBE": 2.08, "ωB97M-V on a cluster": 2.13}, {"member": "(OH), bond to OH", "note": "Its own record lists a doubt.", "r²SCAN+rVV10": 1.65, "CCSD(T) on a cluster": 1.75, "HSE06-D3(BJ)": 1.75, "rev-vdW-DF2": 1.62, "RPBE": 1.85, "ωB97M-V on a cluster": 1.66}, {"member": "(SH), bond to SH", "note": "Its own record lists a doubt. It counts from an adsorbed form off the path, in which the gas lies 5.0 Å from the nearest of the surface's reacting atoms, and 0.24 eV of it in r²SCAN+rVV10 is only the rise from there to the path's start.", "r²SCAN+rVV10": 2.06, "CCSD(T) on a cluster": 2.3, "HSE06-D3(BJ)": 2.2, "rev-vdW-DF2": 1.93, "RPBE": 2.13, "ωB97M-V on a cluster": 2.16}, {"member": "Br, bond to Br", "note": "Its own record lists a doubt.", "r²SCAN+rVV10": 1.56, "CCSD(T) on a cluster": 1.89, "HSE06-D3(BJ)": 1.68, "rev-vdW-DF2": 1.49, "RPBE": 1.34, "ωB97M-V on a cluster": 1.72}, {"member": "Cl, bond to Cl", "note": "Its own record lists a doubt. It counts from an adsorbed form off the path, in which the gas lies 5.2 Å from the nearest of the surface's reacting atoms, and 0.30 eV of it in r²SCAN+rVV10 is only the rise from there to the path's start.", "r²SCAN+rVV10": 1.74, "CCSD(T) on a cluster": 2.08, "HSE06-D3(BJ)": 1.85, "rev-vdW-DF2": 1.63, "RPBE": 1.53, "ωB97M-V on a cluster": 1.9}, {"member": "H, bond to H", "note": "Its own record lists a doubt.", "r²SCAN+rVV10": 1.8, "CCSD(T) on a cluster": 2.05, "HSE06-D3(BJ)": 1.87, "rev-vdW-DF2": 1.74, "RPBE": 1.75, "ωB97M-V on a cluster": 1.91}], "agreement": {"margin": 0.03, "all methods but CCSD(T) on a cluster and RPBE and ωB97M-V on a cluster": {"on_each_member's_sign": {"agree": 8, "disagree": 0}, "on_each_pair's_order": {"agree": 24, "disagree": 0, "too_close_to_tell": 4}}, "all methods": {"on_each_member's_sign": {"agree": 8, "disagree": 0}, "on_each_pair's_order": {"agree": 22, "disagree": 3, "too_close_to_tell": 3}}, "HSE06-D3(BJ) against r²SCAN+rVV10": {"on_each_member's_sign": {"agree": 8, "disagree": 0}, "on_each_pair's_order": {"agree": 26, "disagree": 0, "too_close_to_tell": 2}, "mean_difference": 0.105, "mean_absolute_difference_as_percent_of_the_mean_size": 5.4, "mean_absolute_difference_in_changes_between_members_as_percent_of_their_mean_size": 9.2}, "rev-vdW-DF2 against r²SCAN+rVV10": {"on_each_member's_sign": {"agree": 8, "disagree": 0}, "on_each_pair's_order": {"agree": 25, "disagree": 0, "too_close_to_tell": 3}, "mean_difference": -0.1, "mean_absolute_difference_as_percent_of_the_mean_size": 5.1, "mean_absolute_difference_in_changes_between_members_as_percent_of_their_mean_size": 15.8}, "CCSD(T) on a cluster against r²SCAN+rVV10": {"on_each_member's_sign": {"agree": 8, "disagree": 0}, "on_each_pair's_order": {"agree": 25, "disagree": 1, "too_close_to_tell": 2}, "mean_difference": 0.265, "mean_absolute_difference_as_percent_of_the_mean_size": 13.6, "mean_absolute_difference_in_changes_between_members_as_percent_of_their_mean_size": 26.2}, "RPBE against r²SCAN+rVV10": {"on_each_member's_sign": {"agree": 8, "disagree": 0}, "on_each_pair's_order": {"agree": 25, "disagree": 2, "too_close_to_tell": 1}, "mean_difference": -0.0637, "mean_absolute_difference_as_percent_of_the_mean_size": 8.8, "mean_absolute_difference_in_changes_between_members_as_percent_of_their_mean_size": 63.1}, "ωB97M-V on a cluster against r²SCAN+rVV10": {"on_each_member's_sign": {"agree": 8, "disagree": 0}, "on_each_pair's_order": {"agree": 24, "disagree": 1, "too_close_to_tell": 3}, "mean_difference": 0.114, "mean_absolute_difference_as_percent_of_the_mean_size": 5.8, "mean_absolute_difference_in_changes_between_members_as_percent_of_their_mean_size": 19.8}}}, {"quantity": "the largest rise on the whole way from the reactants to the products, any desorption included, in eV", "methods_and_checks": ["Plane-wave PAW DFT on slabs in VASP 6.6.1, with no zero-point terms. A learned potential proposed the structures, r²SCAN+rVV10 converged them, and any other method is a single point on those. Where 17 saddles from the same search were set against experiments, mostly for small molecules on silicon and metals, r²SCAN+rVV10's energy from the gas was off by 0.38 eV on average (70% of their mean size), and too low in 16. Against seven measured activation energies of eliminations from silanes, halodisilanes and germanes in the gas, r²SCAN+rVV10 with zero-point terms was off by 0.18 eV on average (8%), and missed our mark on the changes between like reactions (0.28 eV off, or about 100% of their mean size). On those molecules ωB97M-V (7%) and CCSD(T) (5%) met our marks. The highest step of one atom's removal didn't predict the measured activation energies of eight whole etches of Si and SiO₂, and missed our mark. Three of those, all by halogens or their atoms, had a stage for which no path to a stable product was found, and the other five were off by 0.8 eV on average (about 80%). These checks, and any counts of repeated searches, are from calculations in our DFT code, another code. The quickest 26 of 28 steps that were searched afresh in both codes had the same sort of outcome, though in one a search found only a part of the path. Their r²SCAN+rVV10 barriers and other energies differed by a mean 0.018 eV (under 2%), and by at most 0.05 eV but for two reaction energies (0.13 and 0.28 eV), whose searches probably found different products. The other 2 weren't compared. RPBE has no dispersion term, so can put a state that dispersion binds, as it does a large adsorbed molecule, far too high. The methods' agreement is therefore also counted without it. A value “on a cluster” is a hybrid's on the slab, corrected to the named method on a cluster that is cut from it, and so isn't independent of that hybrid's."], "members": [{"member": "(CF₃), bond to CF₃", "note": "Its own record lists a doubt.", "r²SCAN+rVV10": 2.7, "CCSD(T) on a cluster": 2.92, "HSE06-D3(BJ)": 2.75, "rev-vdW-DF2": 2.48, "RPBE": 2.24, "ωB97M-V on a cluster": 2.74}, {"member": "(CH₃), bond to CH₃", "note": "Its own record lists a doubt.", "r²SCAN+rVV10": 2.09, "CCSD(T) on a cluster": 2.49, "HSE06-D3(BJ)": 2.23, "rev-vdW-DF2": 2.0, "RPBE": 2.19, "ωB97M-V on a cluster": 2.31}, {"member": "(OCH₃), bond to OCH₃", "note": "Its own record lists a doubt.", "r²SCAN+rVV10": 2.02, "CCSD(T) on a cluster": 2.26, "HSE06-D3(BJ)": 2.13, "rev-vdW-DF2": 1.93, "RPBE": 2.08, "ωB97M-V on a cluster": 2.13}, {"member": "(OH), bond to OH", "note": "Its own record lists a doubt.", "r²SCAN+rVV10": 1.65, "CCSD(T) on a cluster": 1.75, "HSE06-D3(BJ)": 1.75, "rev-vdW-DF2": 1.62, "RPBE": 1.85, "ωB97M-V on a cluster": 1.66}, {"member": "(SH), bond to SH", "note": "Its own record lists a doubt. It counts from an adsorbed form off the path, in which the gas lies 5.0 Å from the nearest of the surface's reacting atoms, and 0.24 eV of it in r²SCAN+rVV10 is only the rise from there to the path's start.", "r²SCAN+rVV10": 2.06, "CCSD(T) on a cluster": 2.3, "HSE06-D3(BJ)": 2.2, "rev-vdW-DF2": 1.93, "RPBE": 2.13, "ωB97M-V on a cluster": 2.16}, {"member": "Br, bond to Br", "note": "Its own record lists a doubt.", "r²SCAN+rVV10": 1.56, "CCSD(T) on a cluster": 1.89, "HSE06-D3(BJ)": 1.68, "rev-vdW-DF2": 1.49, "RPBE": 1.34, "ωB97M-V on a cluster": 1.72}, {"member": "Cl, bond to Cl", "note": "Its own record lists a doubt. It counts from an adsorbed form off the path, in which the gas lies 5.2 Å from the nearest of the surface's reacting atoms, and 0.30 eV of it in r²SCAN+rVV10 is only the rise from there to the path's start.", "r²SCAN+rVV10": 1.74, "CCSD(T) on a cluster": 2.08, "HSE06-D3(BJ)": 1.85, "rev-vdW-DF2": 1.63, "RPBE": 1.53, "ωB97M-V on a cluster": 1.9}, {"member": "H, bond to H", "note": "Its own record lists a doubt.", "r²SCAN+rVV10": 1.8, "CCSD(T) on a cluster": 2.05, "HSE06-D3(BJ)": 1.87, "rev-vdW-DF2": 1.74, "RPBE": 1.75, "ωB97M-V on a cluster": 1.91}], "agreement": {"margin": 0.03, "all methods but CCSD(T) on a cluster and RPBE and ωB97M-V on a cluster": {"on_each_member's_sign": {"agree": 8, "disagree": 0}, "on_each_pair's_order": {"agree": 24, "disagree": 0, "too_close_to_tell": 4}}, "all methods": {"on_each_member's_sign": {"agree": 8, "disagree": 0}, "on_each_pair's_order": {"agree": 22, "disagree": 3, "too_close_to_tell": 3}}, "HSE06-D3(BJ) against r²SCAN+rVV10": {"on_each_member's_sign": {"agree": 8, "disagree": 0}, "on_each_pair's_order": {"agree": 26, "disagree": 0, "too_close_to_tell": 2}, "mean_difference": 0.105, "mean_absolute_difference_as_percent_of_the_mean_size": 5.4, "mean_absolute_difference_in_changes_between_members_as_percent_of_their_mean_size": 9.2}, "rev-vdW-DF2 against r²SCAN+rVV10": {"on_each_member's_sign": {"agree": 8, "disagree": 0}, "on_each_pair's_order": {"agree": 25, "disagree": 0, "too_close_to_tell": 3}, "mean_difference": -0.1, "mean_absolute_difference_as_percent_of_the_mean_size": 5.1, "mean_absolute_difference_in_changes_between_members_as_percent_of_their_mean_size": 15.8}, "CCSD(T) on a cluster against r²SCAN+rVV10": {"on_each_member's_sign": {"agree": 8, "disagree": 0}, "on_each_pair's_order": {"agree": 25, "disagree": 1, "too_close_to_tell": 2}, "mean_difference": 0.265, "mean_absolute_difference_as_percent_of_the_mean_size": 13.6, "mean_absolute_difference_in_changes_between_members_as_percent_of_their_mean_size": 26.2}, "RPBE against r²SCAN+rVV10": {"on_each_member's_sign": {"agree": 8, "disagree": 0}, "on_each_pair's_order": {"agree": 25, "disagree": 2, "too_close_to_tell": 1}, "mean_difference": -0.0637, "mean_absolute_difference_as_percent_of_the_mean_size": 8.8, "mean_absolute_difference_in_changes_between_members_as_percent_of_their_mean_size": 63.1}, "ωB97M-V on a cluster against r²SCAN+rVV10": {"on_each_member's_sign": {"agree": 8, "disagree": 0}, "on_each_pair's_order": {"agree": 24, "disagree": 1, "too_close_to_tell": 3}, "mean_difference": 0.114, "mean_absolute_difference_as_percent_of_the_mean_size": 5.8, "mean_absolute_difference_in_changes_between_members_as_percent_of_their_mean_size": 19.8}}}, {"quantity": "the saddle's energy from the gas, in eV", "methods_and_checks": ["Plane-wave PAW DFT on slabs in VASP 6.6.1, with no zero-point terms. A learned potential proposed the structures, r²SCAN+rVV10 converged them, and any other method is a single point on those. Where 17 saddles from the same search were set against experiments, mostly for small molecules on silicon and metals, r²SCAN+rVV10's energy from the gas was off by 0.38 eV on average (70% of their mean size), and too low in 16. Against seven measured activation energies of eliminations from silanes, halodisilanes and germanes in the gas, r²SCAN+rVV10 with zero-point terms was off by 0.18 eV on average (8%), and missed our mark on the changes between like reactions (0.28 eV off, or about 100% of their mean size). On those molecules ωB97M-V (7%) and CCSD(T) (5%) met our marks. The highest step of one atom's removal didn't predict the measured activation energies of eight whole etches of Si and SiO₂, and missed our mark. Three of those, all by halogens or their atoms, had a stage for which no path to a stable product was found, and the other five were off by 0.8 eV on average (about 80%). These checks, and any counts of repeated searches, are from calculations in our DFT code, another code. The quickest 26 of 28 steps that were searched afresh in both codes had the same sort of outcome, though in one a search found only a part of the path. Their r²SCAN+rVV10 barriers and other energies differed by a mean 0.018 eV (under 2%), and by at most 0.05 eV but for two reaction energies (0.13 and 0.28 eV), whose searches probably found different products. The other 2 weren't compared. RPBE has no dispersion term, so can put a state that dispersion binds, as it does a large adsorbed molecule, far too high. The methods' agreement is therefore also counted without it. A value “on a cluster” is a hybrid's on the slab, corrected to the named method on a cluster that is cut from it, and so isn't independent of that hybrid's."], "members": [{"member": "(CF₃), bond to CF₃", "note": "Its own record lists a doubt.", "r²SCAN+rVV10": 1.93, "CCSD(T) on a cluster": 2.42, "HSE06-D3(BJ)": 2.11, "rev-vdW-DF2": 1.79, "RPBE": 1.91, "ωB97M-V on a cluster": 2.19}, {"member": "(CH₃), bond to CH₃", "note": "Its own record lists a doubt.", "r²SCAN+rVV10": 1.29, "CCSD(T) on a cluster": 1.78, "HSE06-D3(BJ)": 1.51, "rev-vdW-DF2": 1.26, "RPBE": 1.7, "ωB97M-V on a cluster": 1.58}, {"member": "(OCH₃), bond to OCH₃", "note": "Its own record lists a doubt.", "r²SCAN+rVV10": 1.17, "CCSD(T) on a cluster": 1.49, "HSE06-D3(BJ)": 1.37, "rev-vdW-DF2": 1.12, "RPBE": 1.54, "ωB97M-V on a cluster": 1.35}, {"member": "(OH), bond to OH", "note": "Its own record lists a doubt.", "r²SCAN+rVV10": 0.92, "CCSD(T) on a cluster": 1.13, "HSE06-D3(BJ)": 1.08, "rev-vdW-DF2": 0.93, "RPBE": 1.41, "ωB97M-V on a cluster": 1.01}, {"member": "(SH), bond to SH", "note": "Its own record lists a doubt.", "r²SCAN+rVV10": 1.31, "CCSD(T) on a cluster": 1.63, "HSE06-D3(BJ)": 1.52, "rev-vdW-DF2": 1.24, "RPBE": 1.73, "ωB97M-V on a cluster": 1.47}, {"member": "Br, bond to Br", "note": "Its own record lists a doubt.", "r²SCAN+rVV10": 0.74, "CCSD(T) on a cluster": 1.14, "HSE06-D3(BJ)": 0.92, "rev-vdW-DF2": 0.72, "RPBE": 0.87, "ωB97M-V on a cluster": 0.95}, {"member": "Cl, bond to Cl", "note": "Its own record lists a doubt.", "r²SCAN+rVV10": 0.92, "CCSD(T) on a cluster": 1.32, "HSE06-D3(BJ)": 1.09, "rev-vdW-DF2": 0.86, "RPBE": 1.05, "ωB97M-V on a cluster": 1.12}, {"member": "H, bond to H", "note": "Its own record lists a doubt.", "r²SCAN+rVV10": 0.96, "CCSD(T) on a cluster": 1.33, "HSE06-D3(BJ)": 1.15, "rev-vdW-DF2": 0.97, "RPBE": 1.33, "ωB97M-V on a cluster": 1.17}], "agreement": {"margin": 0.03, "all methods but CCSD(T) on a cluster and RPBE and ωB97M-V on a cluster": {"on_each_member's_sign": {"agree": 8, "disagree": 0}, "on_each_pair's_order": {"agree": 26, "disagree": 0, "too_close_to_tell": 2}}, "all methods": {"on_each_member's_sign": {"agree": 8, "disagree": 0}, "on_each_pair's_order": {"agree": 23, "disagree": 2, "too_close_to_tell": 3}}, "HSE06-D3(BJ) against r²SCAN+rVV10": {"on_each_member's_sign": {"agree": 8, "disagree": 0}, "on_each_pair's_order": {"agree": 26, "disagree": 0, "too_close_to_tell": 2}, "mean_difference": 0.189, "mean_absolute_difference_as_percent_of_the_mean_size": 16.3, "mean_absolute_difference_in_changes_between_members_as_percent_of_their_mean_size": 5.9}, "rev-vdW-DF2 against r²SCAN+rVV10": {"on_each_member's_sign": {"agree": 8, "disagree": 0}, "on_each_pair's_order": {"agree": 26, "disagree": 0, "too_close_to_tell": 2}, "mean_difference": -0.0437, "mean_absolute_difference_as_percent_of_the_mean_size": 4.2, "mean_absolute_difference_in_changes_between_members_as_percent_of_their_mean_size": 13.7}, "CCSD(T) on a cluster against r²SCAN+rVV10": {"on_each_member's_sign": {"agree": 8, "disagree": 0}, "on_each_pair's_order": {"agree": 24, "disagree": 0, "too_close_to_tell": 4}, "mean_difference": 0.375, "mean_absolute_difference_as_percent_of_the_mean_size": 32.5, "mean_absolute_difference_in_changes_between_members_as_percent_of_their_mean_size": 26.6}, "RPBE against r²SCAN+rVV10": {"on_each_member's_sign": {"agree": 8, "disagree": 0}, "on_each_pair's_order": {"agree": 25, "disagree": 1, "too_close_to_tell": 2}, "mean_difference": 0.287, "mean_absolute_difference_as_percent_of_the_mean_size": 25.3, "mean_absolute_difference_in_changes_between_members_as_percent_of_their_mean_size": 50.5}, "ωB97M-V on a cluster against r²SCAN+rVV10": {"on_each_member's_sign": {"agree": 8, "disagree": 0}, "on_each_pair's_order": {"agree": 26, "disagree": 0, "too_close_to_tell": 2}, "mean_difference": 0.2, "mean_absolute_difference_as_percent_of_the_mean_size": 17.3, "mean_absolute_difference_in_changes_between_members_as_percent_of_their_mean_size": 17.2}}}, {"quantity": "the adsorption energy, in eV", "methods_and_checks": ["Plane-wave PAW DFT on slabs in VASP 6.6.1, with no zero-point terms. A learned potential proposed the structures, r²SCAN+rVV10 converged them, and any other method is a single point on those. Where 17 saddles from the same search were set against experiments, mostly for small molecules on silicon and metals, r²SCAN+rVV10's energy from the gas was off by 0.38 eV on average (70% of their mean size), and too low in 16. Against seven measured activation energies of eliminations from silanes, halodisilanes and germanes in the gas, r²SCAN+rVV10 with zero-point terms was off by 0.18 eV on average (8%), and missed our mark on the changes between like reactions (0.28 eV off, or about 100% of their mean size). On those molecules ωB97M-V (7%) and CCSD(T) (5%) met our marks. The highest step of one atom's removal didn't predict the measured activation energies of eight whole etches of Si and SiO₂, and missed our mark. Three of those, all by halogens or their atoms, had a stage for which no path to a stable product was found, and the other five were off by 0.8 eV on average (about 80%). These checks, and any counts of repeated searches, are from calculations in our DFT code, another code. The quickest 26 of 28 steps that were searched afresh in both codes had the same sort of outcome, though in one a search found only a part of the path. Their r²SCAN+rVV10 barriers and other energies differed by a mean 0.018 eV (under 2%), and by at most 0.05 eV but for two reaction energies (0.13 and 0.28 eV), whose searches probably found different products. The other 2 weren't compared. RPBE has no dispersion term, so can put a state that dispersion binds, as it does a large adsorbed molecule, far too high. The methods' agreement is therefore also counted without it. A value “on a cluster” is a hybrid's on the slab, corrected to the named method on a cluster that is cut from it, and so isn't independent of that hybrid's."], "members": [{"member": "(CF₃), bond to CF₃", "note": "Its own record lists a doubt.", "r²SCAN+rVV10": -0.77, "CCSD(T) on a cluster": -0.5, "HSE06-D3(BJ)": -0.64, "rev-vdW-DF2": -0.68, "RPBE": -0.32, "ωB97M-V on a cluster": -0.55}, {"member": "(CH₃), bond to CH₃", "note": "Its own record lists a doubt.", "r²SCAN+rVV10": -0.8, "CCSD(T) on a cluster": -0.71, "HSE06-D3(BJ)": -0.72, "rev-vdW-DF2": -0.74, "RPBE": -0.5, "ωB97M-V on a cluster": -0.73}, {"member": "(OCH₃), bond to OCH₃", "note": "Its own record lists a doubt.", "r²SCAN+rVV10": -0.86, "CCSD(T) on a cluster": -0.77, "HSE06-D3(BJ)": -0.76, "rev-vdW-DF2": -0.81, "RPBE": -0.54, "ωB97M-V on a cluster": -0.79}, {"member": "(OH), bond to OH", "note": "Its own record lists a doubt.", "r²SCAN+rVV10": -0.73, "CCSD(T) on a cluster": -0.62, "HSE06-D3(BJ)": -0.67, "rev-vdW-DF2": -0.69, "RPBE": -0.44, "ωB97M-V on a cluster": -0.65}, {"member": "(SH), bond to SH", "note": "Its own record lists a doubt.", "r²SCAN+rVV10": -0.75, "CCSD(T) on a cluster": -0.67, "HSE06-D3(BJ)": -0.68, "rev-vdW-DF2": -0.69, "RPBE": -0.4, "ωB97M-V on a cluster": -0.69}, {"member": "Br, bond to Br", "note": "Its own record lists a doubt.", "r²SCAN+rVV10": -0.82, "CCSD(T) on a cluster": -0.75, "HSE06-D3(BJ)": -0.76, "rev-vdW-DF2": -0.77, "RPBE": -0.47, "ωB97M-V on a cluster": -0.77}, {"member": "Cl, bond to Cl", "note": "Its own record lists a doubt.", "r²SCAN+rVV10": -0.82, "CCSD(T) on a cluster": -0.76, "HSE06-D3(BJ)": -0.76, "rev-vdW-DF2": -0.77, "RPBE": -0.47, "ωB97M-V on a cluster": -0.77}, {"member": "H, bond to H", "note": "Its own record lists a doubt.", "r²SCAN+rVV10": -0.83, "CCSD(T) on a cluster": -0.72, "HSE06-D3(BJ)": -0.73, "rev-vdW-DF2": -0.77, "RPBE": -0.42, "ωB97M-V on a cluster": -0.74}], "agreement": {"margin": 0.03, "all methods but CCSD(T) on a cluster and RPBE and ωB97M-V on a cluster": {"on_each_member's_sign": {"agree": 8, "disagree": 0}, "on_each_pair's_order": {"agree": 15, "disagree": 0, "too_close_to_tell": 13}}, "all methods": {"on_each_member's_sign": {"agree": 8, "disagree": 0}, "on_each_pair's_order": {"agree": 11, "disagree": 2, "too_close_to_tell": 15}}, "HSE06-D3(BJ) against r²SCAN+rVV10": {"on_each_member's_sign": {"agree": 8, "disagree": 0}, "on_each_pair's_order": {"agree": 15, "disagree": 0, "too_close_to_tell": 13}, "mean_difference": 0.0825, "mean_absolute_difference_as_percent_of_the_mean_size": 10.3, "mean_absolute_difference_in_changes_between_members_as_percent_of_their_mean_size": 55.4}, "rev-vdW-DF2 against r²SCAN+rVV10": {"on_each_member's_sign": {"agree": 8, "disagree": 0}, "on_each_pair's_order": {"agree": 17, "disagree": 0, "too_close_to_tell": 11}, "mean_difference": 0.0575, "mean_absolute_difference_as_percent_of_the_mean_size": 7.2, "mean_absolute_difference_in_changes_between_members_as_percent_of_their_mean_size": 29.7}, "CCSD(T) on a cluster against r²SCAN+rVV10": {"on_each_member's_sign": {"agree": 8, "disagree": 0}, "on_each_pair's_order": {"agree": 15, "disagree": 1, "too_close_to_tell": 12}, "mean_difference": 0.11, "mean_absolute_difference_as_percent_of_the_mean_size": 13.8, "mean_absolute_difference_in_changes_between_members_as_percent_of_their_mean_size": 118.9}, "RPBE against r²SCAN+rVV10": {"on_each_member's_sign": {"agree": 8, "disagree": 0}, "on_each_pair's_order": {"agree": 13, "disagree": 1, "too_close_to_tell": 14}, "mean_difference": 0.352, "mean_absolute_difference_as_percent_of_the_mean_size": 44.2, "mean_absolute_difference_in_changes_between_members_as_percent_of_their_mean_size": 118.9}, "ωB97M-V on a cluster against r²SCAN+rVV10": {"on_each_member's_sign": {"agree": 8, "disagree": 0}, "on_each_pair's_order": {"agree": 15, "disagree": 1, "too_close_to_tell": 12}, "mean_difference": 0.0862, "mean_absolute_difference_as_percent_of_the_mean_size": 10.8, "mean_absolute_difference_in_changes_between_members_as_percent_of_their_mean_size": 98.0}}}, {"quantity": "the reaction energy, in eV", "methods_and_checks": ["Plane-wave PAW DFT on slabs in VASP 6.6.1, with no zero-point terms. A learned potential proposed the structures, r²SCAN+rVV10 converged them, and any other method is a single point on those. Where 17 saddles from the same search were set against experiments, mostly for small molecules on silicon and metals, r²SCAN+rVV10's energy from the gas was off by 0.38 eV on average (70% of their mean size), and too low in 16. Against seven measured activation energies of eliminations from silanes, halodisilanes and germanes in the gas, r²SCAN+rVV10 with zero-point terms was off by 0.18 eV on average (8%), and missed our mark on the changes between like reactions (0.28 eV off, or about 100% of their mean size). On those molecules ωB97M-V (7%) and CCSD(T) (5%) met our marks. The highest step of one atom's removal didn't predict the measured activation energies of eight whole etches of Si and SiO₂, and missed our mark. Three of those, all by halogens or their atoms, had a stage for which no path to a stable product was found, and the other five were off by 0.8 eV on average (about 80%). These checks, and any counts of repeated searches, are from calculations in our DFT code, another code. The quickest 26 of 28 steps that were searched afresh in both codes had the same sort of outcome, though in one a search found only a part of the path. Their r²SCAN+rVV10 barriers and other energies differed by a mean 0.018 eV (under 2%), and by at most 0.05 eV but for two reaction energies (0.13 and 0.28 eV), whose searches probably found different products. The other 2 weren't compared. RPBE has no dispersion term, so can put a state that dispersion binds, as it does a large adsorbed molecule, far too high. The methods' agreement is therefore also counted without it. A value “on a cluster” is a hybrid's on the slab, corrected to the named method on a cluster that is cut from it, and so isn't independent of that hybrid's."], "members": [{"member": "(CF₃), bond to CF₃", "note": "Its own record lists a doubt.", "r²SCAN+rVV10": -1.75, "CCSD(T) on a cluster": -1.86, "HSE06-D3(BJ)": -1.77, "rev-vdW-DF2": -1.65, "RPBE": -2.05, "ωB97M-V on a cluster": -1.78}, {"member": "(CH₃), bond to CH₃", "note": "Its own record lists a doubt.", "r²SCAN+rVV10": -1.86, "CCSD(T) on a cluster": -1.76, "HSE06-D3(BJ)": -1.67, "rev-vdW-DF2": -1.7, "RPBE": -1.92, "ωB97M-V on a cluster": -1.75}, {"member": "(OCH₃), bond to OCH₃", "note": "Its own record lists a doubt.", "r²SCAN+rVV10": -0.49, "CCSD(T) on a cluster": -0.42, "HSE06-D3(BJ)": -0.42, "rev-vdW-DF2": -0.45, "RPBE": -0.87, "ωB97M-V on a cluster": -0.43}, {"member": "(OH), bond to OH", "note": "Its own record lists a doubt.", "r²SCAN+rVV10": -0.28, "CCSD(T) on a cluster": -0.22, "HSE06-D3(BJ)": -0.21, "rev-vdW-DF2": -0.23, "RPBE": -0.38, "ωB97M-V on a cluster": -0.23}, {"member": "(SH), bond to SH", "note": "Its own record lists a doubt.", "r²SCAN+rVV10": -0.94, "CCSD(T) on a cluster": -0.85, "HSE06-D3(BJ)": -0.71, "rev-vdW-DF2": -0.83, "RPBE": -1.09, "ωB97M-V on a cluster": -0.84}, {"member": "Br, bond to Br", "note": "Its own record lists a doubt.", "r²SCAN+rVV10": -0.62, "CCSD(T) on a cluster": -0.52, "HSE06-D3(BJ)": -0.39, "rev-vdW-DF2": -0.52, "RPBE": -0.74, "ωB97M-V on a cluster": -0.49}, {"member": "Cl, bond to Cl", "note": "Its own record lists a doubt.", "r²SCAN+rVV10": -0.58, "CCSD(T) on a cluster": -0.53, "HSE06-D3(BJ)": -0.42, "rev-vdW-DF2": -0.5, "RPBE": -0.68, "ωB97M-V on a cluster": -0.5}, {"member": "H, bond to H", "note": "Its own record lists a doubt.", "r²SCAN+rVV10": -1.63, "CCSD(T) on a cluster": -1.52, "HSE06-D3(BJ)": -1.42, "rev-vdW-DF2": -1.5, "RPBE": -1.32, "ωB97M-V on a cluster": -1.53}], "agreement": {"margin": 0.03, "all methods but CCSD(T) on a cluster and RPBE and ωB97M-V on a cluster": {"on_each_member's_sign": {"agree": 8, "disagree": 0}, "on_each_pair's_order": {"agree": 24, "disagree": 1, "too_close_to_tell": 3}}, "all methods": {"on_each_member's_sign": {"agree": 8, "disagree": 0}, "on_each_pair's_order": {"agree": 24, "disagree": 3, "too_close_to_tell": 1}}, "HSE06-D3(BJ) against r²SCAN+rVV10": {"on_each_member's_sign": {"agree": 8, "disagree": 0}, "on_each_pair's_order": {"agree": 24, "disagree": 1, "too_close_to_tell": 3}, "mean_difference": 0.143, "mean_absolute_difference_as_percent_of_the_mean_size": 14.5, "mean_absolute_difference_in_changes_between_members_as_percent_of_their_mean_size": 14.4}, "rev-vdW-DF2 against r²SCAN+rVV10": {"on_each_member's_sign": {"agree": 8, "disagree": 0}, "on_each_pair's_order": {"agree": 27, "disagree": 0, "too_close_to_tell": 1}, "mean_difference": 0.0963, "mean_absolute_difference_as_percent_of_the_mean_size": 9.4, "mean_absolute_difference_in_changes_between_members_as_percent_of_their_mean_size": 6.4}, "CCSD(T) on a cluster against r²SCAN+rVV10": {"on_each_member's_sign": {"agree": 8, "disagree": 0}, "on_each_pair's_order": {"agree": 26, "disagree": 1, "too_close_to_tell": 1}, "mean_difference": 0.0587, "mean_absolute_difference_as_percent_of_the_mean_size": 8.5, "mean_absolute_difference_in_changes_between_members_as_percent_of_their_mean_size": 9.3}, "RPBE against r²SCAN+rVV10": {"on_each_member's_sign": {"agree": 8, "disagree": 0}, "on_each_pair's_order": {"agree": 25, "disagree": 3}, "mean_difference": -0.113, "mean_absolute_difference_as_percent_of_the_mean_size": 18.7, "mean_absolute_difference_in_changes_between_members_as_percent_of_their_mean_size": 29.8}, "ωB97M-V on a cluster against r²SCAN+rVV10": {"on_each_member's_sign": {"agree": 8, "disagree": 0}, "on_each_pair's_order": {"agree": 26, "disagree": 0, "too_close_to_tell": 2}, "mean_difference": 0.075, "mean_absolute_difference_as_percent_of_the_mean_size": 8.1, "mean_absolute_difference_in_changes_between_members_as_percent_of_their_mean_size": 7.5}}}]}